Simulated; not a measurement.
{"formula": "Ta5Si3", "space_group": "I4/mcm", "property": "relaxed structure and ground state", "method": {"name": "MS2", "program": "VASP 6.6.1", "in_general": "The crystal is relaxed with density functional theory in VASP, a plane-wave PAW code, using MS2, a meta-GGA functional, with spin. DFT starts from a learned potential's guess (PET-MAD or PET-OMat) where that lies near the starting structure, and from the starting structure too where the guess goes far. A few collinear magnetic orders are tried wherever a moment survives, and the relaxation keeps the starting symmetry unless such an order lowers it. All this is at 0 K, for perfectly ordered crystals, without zero-point energy, spin–orbit coupling, a Hubbard U or long-range dispersion forces. VASP gives the energies, forces and stresses, and our own optimiser moves the atoms and the cell, with the stress corrected for the finite cutoff. In our tests, runs on one structure settled in states up to 0.17 eV per atom apart, and volumes were up to 8% too small."}, "structure": {"cell": {"a": 6.493, "c": 11.822}, "sites": [["Ta", "4c", 0, 0, 0], ["Ta", "16l", 0.1647, 0.6647, 0.1506], ["Si", "4a", 0, 0, 0.25], ["Si", "8h", 0.3699, 0.8699, 0]], "relaxed_in": "MS2", "starting_structure": "a measured one from the Crystallography Open Database", "before_relaxation": {"space_group": "I4/mcm", "cell": {"a": 6.517, "c": 11.873}, "sites": [["Ta", "4c", 0, 0, 0], ["Ta", "16l", 0.166, 0.666, 0.15], ["Si", "4a", 0, 0, 0.25], ["Si", "8h", 0.375, 0.875, 0]]}}, "values": {"volume_Å3_per_atom": 15.58, "density_g_per_cm3": 13.18, "formation_energy_eV_per_atom": -0.542, "band_gap_eV": 0.0, "magnetic_order": "none"}, "measured": ["Measured at an unlisted temperature: a = 6.517 Å and c = 11.873 Å (Planseeberichte für Pulvermetallurgie 9, 54, 1961; COD 1528331). The relaxed volume is 1.2% smaller. In the measured cell, the relaxed fractional coordinates put every atom within 0.05 Å of its measured place. One Si atom's nearest Si in the measured crystal lies at 2.30 Å, and in the relaxed one those two lie 2.39 Å apart. Either the calculation or the measurement may be at fault, since published coordinates are often much less sure than the cell."], "notes_on_the_results": {"notes": ["Relaxed Ta₅Si₃: space group I4/mcm, 16 atoms in the primitive cell, 15.58 Å³ per atom, 13.18 g/cm³", "Neighbours: Ta1 has 6 Si (4 at 2.55 and 2 at 2.96 Å) and 8 Ta at 3.01 Å. Ta2 has 5 Si (1 at 2.59, 2 at 2.62 and 2 at 2.70 Å) and 10 Ta at 2.83 to 3.43 Å. Si1 has 10 Ta (8 at 2.70 and 2 at 2.96 Å). Si2 has 1 Si at 2.39 Å and 8 Ta (2 at 2.55, 2 at 2.59 and 4 at 2.62 Å).", "Formation energy: −0.542 eV per atom, from bcc Ta (space group Im-3m) and Si (space group Fd-3m).", "Magnetism: no moments. No lower state came from starting with parallel spins.", "Band gap (MS2): none, so it is a metal. The density of states at the Fermi level, averaged over about 0.1 eV, is 0.35 per eV per atom."]}, "run_times": {"this_calculation": ["VASP, MS2 single point, 3 runs (16 atoms, light settings): from 3.6 min (5×5×5 k-mesh) to 29 min (5×5×5 k-mesh, spin-polarised) on 4 vCPUs (AMD EPYC), summing to 45 min.", "VASP, MS2 single point (16 atoms, 200 k-points): 2.2 min on 16 vCPUs (AMD EPYC).", "The learned potential PET-OMat, finite-difference Hessian to precondition DFT's relaxation, 2 runs (16 atoms): 7 to 8 s each on 4 vCPUs.", "VASP, MS2 relaxation, 2 runs (16 atoms, 3 steps): 2.9 min (75 k-points) and 4.8 min (200 k-points) on 16 vCPUs.", "VASP, MS2 single point with band energies (16 atoms, 200 k-points, bands at 61 k-points): 6.7 min on 16 vCPUs (AMD EPYC).", "Together these used 7.4 vCPU-hours."]}}